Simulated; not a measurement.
{"formula": "Zn2SeS", "space_group": "P3m1", "property": "point defect", "of": {"defect": "Al on Zn's site", "site": ["Zn", "1b", "1/3", "2/3", 0.4775]}, "method": {"name": "r²SCAN supercell at one k-point, searched from several starting structures in PBEsol, corrected for its size, and set against HSE06's band edges", "program": "VASP 6.6.1, with our DFT code for the band edges and the permittivity, and pydefect 0.10.1 for the correction", "known_error": "Twenty donors' levels were 0.15 eV from measured ones on average, but the seven deeper than 0.1 eV were 0.4 off and the worst 1.4; formation energies were 0.5 eV off for Schottky and Frenkel pairs, nearly all in halides, and a like calculation of neutral oxygen vacancies was 0.8 eV off."}, "notes": ["Charges from +1 to −1 were calculated, in a supercell of 48 atoms whose images lie 10.1 Å apart. There, at one mean-value k-point, away from Γ, VASP relaxed eleven defect structures with PBEsol, and then, with r²SCAN, the best at each charge that the defect held. A relaxation stops, often at its first step in the second functional, once it is predicted to gain under 4 meV more in the first or 8 meV in the second, and that gain is counted. One that runs out of steps may have up to 50 meV left. The size correction (after Kumagai and Oba) uses a static permittivity of 8.7 to 9.2 by axis. Of two sites it is on the one that is lowest at a charge of +1, by 0.09 eV in PBEsol. Its other charges were started only there, and on another site its levels may differ.", "The remaining notes are on the crystal's structure and ground state.", "The gap in r²SCAN is typically 20 to 30% too narrow, by our tests."], "caution": "Some of these results are doubtful; see the notes after them.", "values": {"host_band_gap_eV": 2.66, "stable_charges": [1, 0], "transition_levels": [{"charges": "+1/0", "above_valence_band_eV": 2.63, "below_conduction_band_eV": 0.03, "kind": "shallow donor"}], "formation_energy_with_fermi_level_at_valence_band_top_eV": {"+1": -1.47, "0": 1.16}, "formation_energy_with_fermi_level_in_mid_gap_eV": -0.14, "growth_for_these_energies": {"favours_the_defect": "most", "chemical_potentials_from_elements_at_0_K_eV": {"Al": -0.28, "Zn": 0.0}, "in_equilibrium_with": ["the phases into which the crystal would decompose, in its place", "elemental Zn", "solid ZnSe from the Materials Project", "solid ZnAl₂S₄ from the Materials Project"]}}, "structure": {"cell": {"a": 3.903, "c": 6.411}, "sites": [["Zn", "1a", 0, 0, 0], ["Zn", "1b", "1/3", "2/3", 0.4775], ["Se", "1a", 0, 0, 0.6166], ["S", "1b", "1/3", "2/3", 0.1136]], "relaxed_in": "r²SCAN", "starting_structure": "a calculated one from the Open Quantum Materials Database"}, "ground_state": {"method": "r²SCAN", "program": "our DFT code", "energy_above_hull_meV_per_atom": 16, "magnetic_order": "none"}, "notes_on_the_results": {"notes": ["Aligned by the mean electrostatic potential, HSE06's valence-band top lies 0.36 eV below r²SCAN's, and its conduction-band bottom 0.21 eV above r²SCAN's, whose gap is 2.08 eV with the supercell's settings. Unless it is said below, a deep level stays put while those edges move, so its depth changes by that edge's shift.", "The level (+1/0) is shallow: no deeper state of its electron was found by a search that began in PBEsol, and a hydrogen-like model with a calculated band mass of 0.18 free-electron masses binds it by roughly 0.031 eV.", "At a charge of +1, it has 1 S at 2.28 Å and 3 Se at 2.38 Å, where Zn had 1 S at 2.33 Å and 3 Se at 2.42 Å.", "These energies put the crystal 16 meV per atom above its competing phases of other formulas, which is within the functional's error, so it is taken as level with them, which narrows the chemical potentials' range or fixes them.", "With the Fermi level at the valence-band top, the formation energy is 4.79 eV at a charge of −1. By these runs that charge is never stable, and in a larger cell the defect may not keep it.", "With the Fermi level less than 1.47 eV above the valence-band top its energy is below zero, so it would form until it had pushed the Fermi level back.", "Only the nearest neighbours are listed, so longer bonds may be left out. HSE06 often makes so wide a gap too narrow, by a few tenths of an eV or, in the widest, by over 2 eV, so levels may lie further from one edge or both than is given, and one just inside the true gap may be missed. The edges' error also passes into the formation energies of charged states, and of those with a shallow or localised carrier.", "The remaining notes are on the crystal's structure and ground state.", "Another structure of this formula, one from the Materials Project in space group P-4m2, lies 6 meV per atom below the crystal."]}, "run_times": {"this_property": ["Our DFT code, r²SCAN single point (4 atoms, 144 k-points): 4 s on 4 vCPUs (AMD EPYC).", "Our DFT code, HSE06 single point (4 atoms, 144 k-points): 11 s on 16 vCPUs (AMD EPYC).", "Our DFT code, r²SCAN single point with band energies (4 atoms, 288 k-points, bands at 4 k-points): 7 s on 4 vCPUs (AMD EPYC).", "Our DFT code, r²SCAN DFPT Γ-point phonons, permittivity and Born charges with their ground state (4 atoms, 240 k-points, further k-points of its own for the field's response): 36 s on 4 vCPUs (AMD EPYC).", "pydefect, finite-size charge corrections, 10 runs: 2 to 3 s each on 4 vCPUs (AMD EPYC), summing to 29 s.", "Its runs, timed or not, include those on the perfect crystal, and any on an element, but not those behind its hull of competing phases."]}}